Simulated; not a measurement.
{"formula": "Cs3RbAu2H6", "space_group": "P-3m1", "property": "relaxed structure and formation energy", "method": {"name": "r²SCAN+rVV10", "program": "dft"}, "notes": ["The values with spin–orbit coupling rest on a further run, with no atom moved. All the others leave it out.", "The hull is built from a list of measured and predicted phases of these elements, in the same method. Most of those were relaxed by a learned potential and then loosely by DFT, which in a few left the potential's cell as it was.", "In our tests the cohesive energies of 22 transition metals missed by 0.4 eV per atom on average, and a compound carries its elements' errors in proportion.", "The formation energy leaves out zero-point energy, which matters with so much hydrogen.", "A label such as Cs1 counts that element's sites, in the structure's order.", "The formation energy is relative to bcc Cs, bcc Rb, fcc Au and H₂ molecules.", "Our list of phases has no other structure of this formula, so none was compared.", "The gap in r²SCAN+rVV10 is typically 20 to 30% too narrow, by our tests."], "structure": {"cell": {"a": 6.746, "c": 7.392}, "sites": [["Cs", "1a", 0, 0, 0], ["Cs", "2d", "1/3", "2/3", 0.259], ["Rb", "1b", 0, 0, 0.5], ["Au", "2d", "1/3", "2/3", 0.7376], ["H", "6i", 0.1868, 0.8132, 0.7358]], "relaxed_in": "r²SCAN+rVV10", "before_relaxation": {"source": "a calculated one from the Alexandria database", "space_group": "P-3m1", "cell": {"a": 6.748, "c": 7.86}, "sites": [["Cs", "1a", 0, 0, 0], ["Cs", "2d", "1/3", "2/3", 0.2789], ["Rb", "1b", 0, 0, 0.5], ["Au", "2d", "1/3", "2/3", 0.7351], ["H", "6i", 0.1845, 0.8155, 0.7341]]}}, "values": {"formation_energy_eV_per_atom": -0.258, "energy_above_hull_meV_per_atom": 49, "cohesive_energy_eV_per_atom": 2.32, "band_gap_eV": 2.18, "gap_is_direct": false, "least_direct_gap_eV": 2.59, "density_g_per_cm3": 5.04, "volume_Å3_per_atom": 24.28, "magnetic_order": "none", "formation_energy_with_spin_orbit_eV_per_atom": -0.264, "band_gap_with_spin_orbit_eV": 2.16, "least_direct_gap_with_spin_orbit_eV": 2.53, "dimensions_of_bonding": 3, "is_polar": false, "nearest_neighbours_Å": {"Au–H": 1.71, "Rb–H": 2.79, "Cs–H": 2.93}, "neighbours": {"Cs1": "6 H at 2.93 Å [CsH₆ octahedron, angles 80 to 100°]", "Cs2": "9 H (6 at 3.38 and 3 at 3.92 Å) and 5 Au (1 at 3.54, 1 at 3.85 and 3 at 3.89 Å)", "Rb": "6 H at 2.79 Å [RbH₆ octahedron, angles 85 to 95°]", "Au": "3 H at 1.71 Å [AuH₃ trigonal plane]", "H": "1 Au at 1.71 Å, 1 Rb at 2.79 Å and 4 Cs (1 at 2.93, 2 at 3.38 and 1 at 3.92 Å)"}, "shortest_distances_of_other_pairs_Å": {"Cs–Rb": 3.7}, "lowest_mixture_of_other_formulas": [{"formula": "CsAuH2", "space_group": "I4/mcm", "share_of_atoms": 0.667, "formation_energy_eV_per_atom": -0.316, "structure_is_from": "our own calculations"}, {"formula": "CsH", "space_group": "Pm-3m", "share_of_atoms": 0.167, "formation_energy_eV_per_atom": -0.3, "structure_is_from": "the Materials Project"}, {"formula": "RbH", "space_group": "Fm-3m", "share_of_atoms": 0.167, "formation_energy_eV_per_atom": -0.279, "structure_is_from": "the Materials Project"}], "energy_above_that_mixture_meV_per_atom": 49}, "notes_on_the_results": {"notes": ["DFT reaches this structure both by itself and after a learned potential has taken the relaxation's first steps. No distortion of lower symmetry was looked for, except any that an order of spins or orbitals brings, so the crystal may be unstable against one.", "The CsH in the mixture lies 7 meV per atom below a measured form, which is in space group Fm-3m (COD 9008622).", "No moments survive from a start with parallel spins.", "The band gap is indirect, from K to a point near k = (0, 0, 0.37). The least direct gap lies at a point near k = (0.04, 0, 0.31). Here k is in the reciprocal axes of the conventional cell."], "on_the_method": {"known_error": "On compounds with a large volume per atom in our tests, it missed measured formation enthalpies by 0.06 eV per atom and volumes by 1.7% on average. Its competing phases and elements may have used any of our builds. Put on one zero, their energies agreed within 0.13 meV per atom in nine of ten, but about one magnetic run in fifty ended in another state."}}, "run_times": {"relaxation_and_ground_state": ["The learned potential PET-MAD, first guess at the structure, which DFT may not use (12 atoms): 13 s on 4 vCPUs (AMD EPYC).", "r²SCAN+rVV10 single point, 4 runs (12 atoms): from 11 s (3×3×3 k-mesh) to 20 s (144 k-points) on 4 vCPUs (Intel Xeon), summing to 57 s.", "r²SCAN+rVV10 relaxation, 2 runs (12 atoms): 15 s (18 k-points, 7 steps) and 20 s (36 k-points, 6 steps) on 4 vCPUs (Intel Xeon).", "r²SCAN+rVV10 single point with band energies, 2 runs (12 atoms, 36 k-points): 5 s (bands at 58 k-points) and 10 s (bands at 40 k-points) on 16 vCPUs.", "r²SCAN+rVV10 single point with band energies (12 atoms, 36 k-points, bands at 22 k-points): 18 s on 4 vCPUs (Intel Xeon).", "r²SCAN+rVV10+SOC single point with band energies (12 atoms, 3×3×3 k-mesh, bands at 12 k-points): 10 s on 16 vCPUs (Intel Xeon).", "Together these used 15 vCPU-minutes."]}}